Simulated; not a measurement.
{"subject": "Diffusion of one V adatom on Re(0001)", "series": ["Adatoms on Re(0001), in which the adatom changes", "V adatoms on metals' close-packed faces, in which the substrate's metal changes"], "substrate": "The cell has Re₆₄ and one adatom, in 11.01 × 11.01 Å at 60°, and is 22.2 Å high. It was cut from the hcp crystal (a = 2.752 Å in r²SCAN+rVV10, and r²SCAN+rVV10's c/a of 1.618), with close-packed rows along x, and its lowest 32 atoms are held. The clean slab was relaxed in each semilocal method, also from one random shake, which found nothing lower by over 0.02 eV. No other reconstruction was tried, whatever the real face does.", "method": {"r²SCAN+rVV10": "Plane-wave PAW in the DFT code, with a cutoff of 450 eV (the middle of a smooth one), 3 × 3 k-points centred on Γ, Gaussian smearing of 0.15 eV extrapolated to zero, and a dipole correction. Spin is collinear, with a free moment. Each site and saddle is converged to 0.03 eV/Å on DFT's own forces, and each saddle's DFT curvature along its path is negative or nearly zero, unless a doubt says otherwise. Forces had an SCF tolerance of 1e-6 eV an atom, which is looser than the default. Each energy had the default, and the program's search for lower electronic states.", "PBEsol": "Converged in the same way at its own lattice constant (-0.0%), with a cutoff of 420 eV. r²SCAN+rVV10's points didn't give its barriers, so it had a search of its own, from those paths.", "RPBE": "Converged in the same way at its own lattice constant (+1.2%), with a cutoff of 420 eV. r²SCAN+rVV10's points didn't give its barriers, so it had a search of its own, from those paths.", "search": "The learned potential PET-OMat-S v1.0.0, corrected to this case's 12 r²SCAN+rVV10 points, proposed the structures. From 6 unlike places it found 2 sites and traced 2 paths between sites, and 4 exchanges with one surface atom, of which DFT followed the lowest if it came within about 0.6 eV of the hops. Every energy here is DFT's, but which sites a saddle joins, and the stability of each point in other directions, rest on that corrected potential. An exchange that DFT didn't follow can still end far below the adatom's lowest site.", "left_out": "The energies have no zero-point or thermal part, and no spin–orbit coupling. The cell is neutral, and the surface has no defects but those named."}, "known_errors": ["Against 87 measured barriers on flat faces, mostly of metals, r²SCAN+rVV10's median error is 26% (0.08 eV), more often too high than too low, which misses our mark of 20%. Between cases that share an adatom or a substrate and differ by over 0.1 eV, it has the right order in 169 of 186 pairs, with a mean error of 47% of the mean difference. The measurements have errors too, and those of different laboratories sometimes differ severalfold. On the 67 that all three have, the median errors are 25% in r²SCAN+rVV10, 26% in PBEsol and 19% in RPBE.", "Against 26 measured adsorption energies of metal atoms, nearly all on metals, r²SCAN+rVV10's median error is 26% (0.53 eV; always guessing the measured median gives 15%), and it binds too strongly in 21. That misses our mark of 10%.", "A harder search from other starts, begun on another potential, was made for 24 random cases of this sort. It changed none of 31 barriers by over 0.03 eV, and 2 more had a value in only one of the searches. Rearranged structures are only met by chance, and it met one over 0.1 eV below the usual search's lowest in 1 of those cases. In one its lowest site was 1.6 eV (20%) higher.", "In 15 random cases on flat metals, two more layers with a finer k-mesh and more vacuum changed barriers by a mean of 0.01 eV (2% of their mean size) and at most 0.03 eV, and adsorption energies by a mean of 0.04 eV (1% or less of their mean size) and at most 0.14 eV. In 1 case the larger cell gave no barrier. In one more the two cells' lowest sites were unlike structures, 2.8 eV apart.", "In 11 random cases on flat metals, a wider cell changed barriers by a mean of 0.01 eV (3% of their mean size) and at most 0.07 eV, and adsorption energies by a mean of 0.04 eV (1% of their mean size) and at most 0.11 eV. In one more the two cells' lowest sites were unlike structures, 1.1 eV apart."], "meanings": "An adsorption energy is from the clean slab and the free atom, and is negative where the atom binds. A barrier for hopping is the highest saddle on the lowest route that was found from the adatom's lowest site to a copy of it, less that site's energy. A structure counts as rearranged, and not as a site, if an atom of the slab has left its place, or if the adatom lies over 2 Å below where it would touch the slab from above (by covalent radii).", "energies_eV": {"barrier for hopping, in the easiest direction": {"r²SCAN+rVV10": 0.141, "PBEsol": 0.167, "RPBE": 0.122}, "adsorption energy": {"r²SCAN+rVV10": -4.448, "PBEsol": -5.228, "RPBE": -4.177}}, "agreement_between_methods": ["The barrier for hopping spans 0.045 eV among these 3 methods, or 31% of their mean size.", "The adsorption energy spans 1.051 eV among these 3 methods, or 23% of their mean size.", "They agree on the sign of each energy that more than one of them gives."], "rates_per_second": {"about": "At 25, 100, 250 and 400 °C, for crossing one copy of that saddle from the site that its barrier counts from, by transition-state theory with no tunnelling or recrossing. Every method takes r²SCAN+rVV10's prefactors, which treat the adatom alone, on a held slab, as a quantum harmonic oscillator. The prefactors haven't been checked against measurements, and an error of 0.1 eV in a barrier changes a rate 49-fold at 25 °C and 5.6-fold at 400 °C.", "hopping, in the easiest direction": {"prefactor": "2.5e12, 2.4e12, 2.4e12, 2.4e12 (from vibrations of 3.2, 3.2 and 7.1 THz at the site, and 4.6 and 6.5 THz across the saddle)", "note": "The barrier is under 3 kT from 250 °C in RPBE, and from 400 °C in r²SCAN+rVV10 and PBEsol. The motion is then no longer by separate hops, and the rate is only a scale.", "r²SCAN+rVV10": "1.0e10, 3.0e10, 1.1e11, 2.1e11", "PBEsol": "3.7e9, 1.4e10, 6.0e10, 1.4e11", "RPBE": "2.1e10, 5.5e10, 1.6e11, 3.0e11", "fastest_over_slowest": "5.8, 4.1, 2.7, 2.2"}}, "routes_in_r²SCAN+rVV10": {"barrier for hopping, in the easiest direction": "Routes of this height span the whole plane. On the corrected potential one of them has 2 moves, of 1.6 and 1.6 Å, and advances by (1.4, 2.4) Å."}, "sites_and_saddles_in_r²SCAN+rVV10": {"lowest site": {"place": "an fcc hollow (above no atom of the second layer)", "nearest_neighbours_A": "3 Re at 2.45", "height_over_the_clean_slab's_outermost_atom_A": 1.87, "most_displaced_atom_of_the_slab": "Re, by 0.07 Å", "adatom's_Bader_charge_e": 0.66, "adatom's_Hirshfeld_moment_muB": 1.82, "cell's_moment_muB": 1.92, "change_in_the_work_function_eV": -0.76, "atoms_around_the_adatom_A": "V 0.00 0.00 0.00; Re 1.42 0.82 -1.82; Re -1.42 0.82 -1.82; Re 0.00 -1.65 -1.82; Re 0.00 3.17 -1.86; Re 2.75 -1.59 -1.86; Re -2.75 -1.59 -1.86"}, "saddle of the hop": {"energy_over_the_lowest_site_eV": 0.141, "place": "a bridge", "nearest_neighbours_A": "2 Re at 2.36", "height_over_the_clean_slab's_outermost_atom_A": 1.89, "most_displaced_atom_of_the_slab": "Re, by 0.11 Å", "adatom's_Bader_charge_e": 0.67, "adatom's_Hirshfeld_moment_muB": 1.9, "cell's_moment_muB": 2.0, "change_in_the_work_function_eV": -0.76, "adatom's_rough_share_of_the_motion_along_the_path": 0.97, "atoms_around_the_adatom_A": "V 0.00 0.00 0.00; Re 1.47 -0.07 -1.84; Re -1.47 -0.07 -1.84; Re 0.00 2.28 -1.84; Re 0.00 -2.43 -1.84; Re 0.00 0.71 -3.94; Re 2.75 2.30 -1.88; Re -2.75 2.30 -1.88; Re -2.75 -2.48 -1.89; Re 2.75 -2.48 -1.89"}, "other site 1": {"energy_over_the_lowest_site_eV": 0.064, "place": "an hcp hollow (above an atom of the second layer)", "nearest_neighbours_A": "3 Re at 2.44", "height_over_the_clean_slab's_outermost_atom_A": 1.87, "most_displaced_atom_of_the_slab": "Re, by 0.08 Å", "adatom's_Bader_charge_e": 0.67, "adatom's_Hirshfeld_moment_muB": 1.8, "cell's_moment_muB": 2.12, "change_in_the_work_function_eV": -0.72, "atoms_around_the_adatom_A": "V 0.00 0.00 0.00; Re 0.00 1.64 -1.81; Re -1.42 -0.82 -1.81; Re 1.42 -0.82 -1.81; Re -2.73 1.58 -1.86; Re 2.73 1.57 -1.86; Re 0.00 -3.15 -1.86; Re 0.00 0.00 -3.91"}}, "in_the_other_searches": {"PBEsol": {"lowest site": {"place": "an hcp hollow (above an atom of the second layer)", "nearest_neighbours_A": "3 Re at 2.37", "size_of_the_adatom's_moment_muB": 0.0}, "saddle of the easiest hop": {"place": "a bridge", "nearest_neighbours_A": "2 Re at 2.28", "size_of_the_adatom's_moment_muB": 0.63}}, "RPBE": {"lowest site": {"place": "an hcp hollow (above an atom of the second layer)", "nearest_neighbours_A": "3 Re at 2.41", "size_of_the_adatom's_moment_muB": 0.0}, "saddle of the easiest hop": {"place": "a bridge", "nearest_neighbours_A": "2 Re at 2.34", "size_of_the_adatom's_moment_muB": 1.18}}}, "clean_surface": {"work_function_eV": {"r²SCAN+rVV10": 5.11, "PBEsol": 5.07, "RPBE": 4.8}, "top_layer's_d_band_centre_from_the_Fermi_level_eV": {"r²SCAN+rVV10": {"Re": -0.39}}}, "free_atom": {"moment_muB": {"r²SCAN+rVV10": 5.0, "PBEsol": 5.0, "RPBE": 5.0}, "has_fractional_occupations_in": ["PBEsol"], "note": "Each is that method's lowest state, while the real atom has 3 unpaired electrons (by ASE's table)."}, "notes_on_the_results": {"doubts": ["The methods give the adatom unlike spins at its lowest site, with 1.8 μB in r²SCAN+rVV10, 0.0 μB in PBEsol and 0.0 μB in RPBE."]}, "run_times": ["r²SCAN+rVV10 relaxation of a bulk metal in the DFT code (2 atoms): 15 s on 8 vCPUs (AMD EPYC).", "r²SCAN+rVV10 relaxation of a clean slab (64 atoms): 492 s on 16 vCPUs (AMD EPYC).", "search for sites and paths on the learned potential PET-OMat-S v1.0.0 (65 atoms): 88 s on 8 vCPUs (AMD EPYC).", "r²SCAN+rVV10 single points that steer the search in the DFT code, 3 runs (65 atoms): 14 to 29 s each on one H100.", "search for sites and paths on the learned potential PET-OMat-S v1.0.0, corrected to the DFT points so far, 6 runs (65 atoms): 95 to 187 s each on 8 vCPUs (AMD EPYC, Intel Xeon).", "r²SCAN+rVV10 points that settle a minimum, and its search for lower states, in the DFT code, 2 runs (65 atoms): 32 to 54 s each on one H100.", "r²SCAN+rVV10 points that settle a saddle, and its search for lower states, in the DFT code (65 atoms): 45 s on one H100.", "r²SCAN+rVV10 single point of a clean slab, with the search for lower states, in the DFT code (64 atoms): 367 s on 16 vCPUs (AMD EPYC).", "r²SCAN+rVV10 states of a free atom in the DFT code (1 atoms): 68 s on 8 vCPUs (AMD EPYC).", "r²SCAN+rVV10 single points for the adatom's vibrations in the DFT code, 2 runs (65 atoms): 38 to 46 s each on one H100.", "PBEsol relaxation of a bulk metal in the DFT code (2 atoms): 9 s on 8 vCPUs (AMD EPYC).", "PBEsol relaxation of a clean slab, 2 runs (64 atoms): 19 to 189 s each on 16 vCPUs (AMD EPYC).", "PBEsol single point of a clean slab, with the search for lower states, in the DFT code (64 atoms): 184 s on 16 vCPUs (AMD EPYC).", "PBEsol states of a free atom in the DFT code (1 atoms): 22 s on 8 vCPUs (AMD EPYC).", "PBEsol points that settle a minimum, and its search for lower states, in the DFT code, 2 runs (65 atoms): 43 to 87 s each on one H100.", "PBEsol points that settle a saddle, and its search for lower states, in the DFT code (65 atoms): 39 s on one H100.", "PBEsol single points that steer the search in the DFT code (65 atoms): 35 s on one H100.", "RPBE relaxation of a bulk metal in the DFT code (2 atoms): 8 s on 8 vCPUs (AMD EPYC).", "RPBE relaxation of a clean slab, 2 runs (64 atoms): 14 to 177 s each on 16 vCPUs (AMD EPYC).", "RPBE single point of a clean slab, with the search for lower states, in the DFT code (64 atoms): 188 s on 16 vCPUs (AMD EPYC).", "RPBE states of a free atom in the DFT code (1 atoms): 31 s on 8 vCPUs (AMD EPYC).", "RPBE points that settle a minimum, and its search for lower states, in the DFT code, 2 runs (65 atoms): 26 to 55 s each on one H100.", "RPBE points that settle a saddle, and its search for lower states, in the DFT code (65 atoms): 33 s on one H100.", "RPBE single points that steer the search in the DFT code (65 atoms): 16 s on one H100."]}